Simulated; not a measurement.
{"formula": "V2O3", "space_group": "Pbca", "property": "orbital make-up of the electronic states", "method": {"name": "r²SCAN+U (U = 1 eV on V), with Löwdin's projections of the states", "program": "our DFT code", "known_error": "In our tests on eleven compounds of Cr to Ni, VASP's U, which acts on other orbitals than our DFT code's, gave the d states 1 to 9 points more of the valence edge, in one made the lowest empty state another band's, and moved the d states' centre up by up to 0.4 eV and the anion's p down by up to 0.6 in the five where those were compared, while another choice of orbitals often changes a share by 10 to 60% of itself."}, "notes": ["Our DFT code projects the states on free atoms' orbitals, made orthogonal by Löwdin's method, and our own script averages over energy, so counts and shares are approximate.", "A shell's centre is the mean energy of the middle 80% of its filled states, over all its element's atoms, and its marks are the means around their 10% and 90% points. Its count includes its share of the bonds, so a formally empty shell has one too.", "What a shell has below the lowest energy that is counted, as in the 2s bands of N, O and F, is left out, so its count can be short.", "Energies are from the valence-band top, and states are counted down to −12 eV. A shell may have gaps between its marks, so its centre is a mean and needn't be a level. Weight in a distant band can pull a mark far out, and the centre too.", "The U lowers the filled states of the shell that it acts on and raises the empty ones, so these figures depend on its size.", "The shares of the highest filled and the lowest empty state are means over any states that are degenerate with them. Those within 0.3 eV can differ, since a flatter band nearby can outweigh that state.", "The rest of the states lies in shells that aren't named, such as most elements' outer s, or in no orbital, as between the atoms. Most metals' empty p shells aren't projected on, so their neighbours' counts and shares take in part of that weight.", "The remaining notes are on the crystal's structure and ground state.", "In our tests on oxides, the gap in r²SCAN with a U missed measured ones by 0.5 eV on average, and was about as often too wide as too narrow.", "r²SCAN+U can choose the wrong magnetic order, or give one to a crystal that really has none."], "caution": "The crystal's structure or ground state is in some doubt; see the notes after the results.", "values": {"filled_shells": {"V 3d": {"electrons_per_atom": 3.1, "centre_eV": -2.61, "lower_mark_eV": -6.3, "upper_mark_eV": -0.3}, "O 2p": {"electrons_per_atom": 5.0, "centre_eV": -4.75, "lower_mark_eV": -6.6, "upper_mark_eV": -2.9}}, "shares_within_0.3_eV_of_the_valence_band_top_percent": {"V 3d": 78, "O 2p": 19, "the rest": 2}, "shares_within_0.3_eV_of_the_conduction_band_bottom_percent": {"V 3d": 86, "O 2p": 11, "the rest": 3}, "shares_of_the_highest_filled_state_percent": {"V 3d": 76, "O 2p": 22, "the rest": 2}, "shares_of_the_lowest_empty_state_percent": {"V 3d": 89, "O 2p": 8, "the rest": 3}}, "structure": {"cell": {"a": 5.038, "b": 5.368, "c": 14.787}, "sites": [["V", "8c", -0.0026, 0.1758, 0.073], ["V", "8c", -0.0015, 0.2436, 0.3218], ["O", "8c", 0.1407, 0.1137, 0.2018], ["O", "8c", 0.1555, 0.6725, 0.5489], ["O", "8c", 0.2009, 0.5307, 0.8748]], "relaxed_in": "r²SCAN+U (U = 1 eV on V)", "starting_structure": "a calculated one from the Materials Project"}, "ground_state": {"method": "r²SCAN+U", "program": "our DFT code", "energy_above_hull_meV_per_atom": 25, "magnetic_order": "antiferromagnetic"}, "notes_on_the_results": {"notes": ["The remaining notes are on the crystal's structure and ground state.", "The crystal lies 25 meV per atom above another structure of this formula, a measured one (COD 1532125) in space group C2/c.", "The electrons with a U may settle in several states, and this is the lowest that a search found in this cell."]}, "run_times": {"this_property": ["Our DFT code, r²SCAN+U single point with density of states (40 atoms, 108 k-points, 484-point k-mesh for the density of states, spin-polarised): 9.8 min on 16 vCPUs (AMD EPYC)."]}}